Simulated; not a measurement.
{"material": "amorphous SiO₂/largely crystalline HfO₂ with an oxide layer of 75% Be and 25% Ga", "family": "dipole layers between amorphous silica and largely crystalline hafnia", "design": {"dopant": "Ga", "codopant": "Be", "share": 75}, "added_cations_1e14_per_cm2": {"Be": 5.44, "Ga": 1.81}, "method": "Learned potentials made this structure. NEP89 quenched the two films, and PET-MAD relaxed them, and then, with every mass set to 25 u, melted the middle of the stack at 5000 K, held it at 3200 K for 4.5 ps, cooled it to 1400 K in 9 ps and then to 100 K, and relaxed it. r²SCAN at 500 eV (PAW, Γ point, dipole correction) then relaxed it for up to 12 steps, towards 0.12 eV/Å. Atoms tagged 0 stayed where the potentials put them, and those tagged 2 moved as one body. The undoped stacks' and crystalline oxides' values were calculated beforehand in the DFT code, with the same PAW files. A threshold shift is the vacuum step of a blank, which is the same stack with a layer of HfO₂, less this stack's.", "check_against_measurements": "This method missed its check: for six elements, differences between mean shifts were 0.32 V off, where 0.25 was allowed and predicting no change gives 0.44. That supports a large change's direction, and not its size. The other quantities are unchecked. No measured shift was compared for Be. No measured shift was compared for Ga.", "limits": "There is no silicon channel, gate metal or fixed charge, and the layer was put at the interface by hand. The potentials have no explicit long-range electrostatics. PET-MAD's energies favour large dipoles more than r²SCAN's do, so it probably exaggerates differences between layers. The slab's free faces can set its gap. The melt's height is fixed by an assumed volume for each oxide, which the added thickness mostly repeats.", "note": "This is one small glass. Its step scatters from glass to glass by 0.6 to 1.2 V, depending on the layer, so only the mean of many is a prediction. A state's shares are as the DFT code divides it among the atoms, and another division would give other shares.", "zero_of_the_shifts": "The blank only adds HfO₂ to HfO₂, which should shift nothing, yet its vacuum step lies 0.26 ± 0.05 V from that of the stack with no layer, for an unknown cause. So the zero of these shifts is unsure by about that much, and those from the blank were mostly more negative than the measured ones.", "threshold_shift_of_all_cells_V": {"mean": 0.144, "standard_error": 0.078, "cells": 127, "mean_from_the_stack_with_no_layer": 0.412}, "r2SCAN": {"vacuum_step_hafnia_less_silica_eV": -2.555, "slab_gap_eV": 3.703, "highest_filled_state_shares": {"O": 0.94, "Si": 0.04, "Hf": 0.0, "Be": 0.02, "Ga": 0.0}, "lowest_empty_state_shares": {"O": 0.4, "Si": 0.0, "Hf": 0.6, "Be": 0.0, "Ga": 0.0}, "threshold_shift_V": 0.865, "largest_force_left_eV_per_angstrom": 0.113, "dopants": {"Be": {"effective_coordination_number": 3.41, "oxygen_bond_angstrom": 1.597, "share_of_its_oxygens_on_Si": 0.32, "share_of_its_oxygens_on_Hf": 0.74}, "Ga": {"effective_coordination_number": 3.71, "oxygen_bond_angstrom": 1.866, "share_of_its_oxygens_on_Si": 0.75, "share_of_its_oxygens_on_Hf": 0.38}}, "Si_O_Si_bridges": 40, "oxygens_on_one_Si": 16, "O_O_bonds": 0}, "structure_from_the_learned_potentials": {"cell_angstrom": [10.5, 10.5, 28.0], "elements": "O O O O O O O O O Si O O Si Si O Si Si Si O O O O O O O Si O O O O O Si O O O O O O O O O O Si Si Si O Si O O O Si O O O Si Si O O Si Si Si O Si O Si Si O O Si O Si Si O Hf O O O O O O O Hf Hf O O O Hf Hf O Hf O O O Hf Hf O Hf O O O Hf O O O O O O Hf O O O O Hf O O Hf O Hf Hf O O O O Hf O Hf O O O O O Hf O Hf Hf O Hf Hf O Hf O Hf O O O O Be Be Ga O O Be O Ga O O Be Be O O Be", "tags": "10010001001010111010110111011000110111100011001000000010111011111011000022212112122111212112221111111212121121222111112212211211122222122122212211111111111111111", "positions_angstrom": [[1.238, 1.742, 12.536], [7.977, 2.748, 7.005], [0.426, 9.484, 7.587], [2.432, 2.631, 10.318], [2.584, 2.646, 5.877], [4.185, 0.449, 6.338], [9.515, 9.741, 5.4], [1.699, 5.84, 10.058], [2.039, 4.202, 7.904], [7.746, 1.691, 8.2], [9.967, 9.279, 12.605], [6.371, 1.012, 7.743], [2.597, 1.157, 9.617], [0.568, 9.525, 5.961], [5.938, 3.635, 13.387], [5.347, 5.228, 9.799], [1.631, 5.915, 11.698], [9.56, 9.828, 8.375], [6.495, 10.184, 10.217], [1.297, 8.131, 5.463], [8.499, 6.154, 10.262], [4.176, 0.758, 9.669], [8.597, 4.931, 5.763], [7.792, 8.21, 11.664], [7.6, 2.08, 9.775], [2.23, 2.849, 11.938], [0.085, 3.268, 6.375], [7.312, 5.66, 12.505], [5.919, 6.6, 10.502], [8.351, 9.051, 7.619], [9.152, 0.88, 8.205], [5.559, 10.349, 6.996], [3.694, 2.547, 12.662], [7.485, 9.129, 14.659], [2.138, 6.81, 7.639], [1.757, 0.111, 10.496], [9.514, 9.394, 9.947], [5.945, 1.745, 11.729], [0.084, 6.202, 12.149], [9.245, 4.48, 8.347], [2.243, 1.184, 8.03], [7.773, 6.522, 7.714], [7.352, 6.706, 11.255], [5.437, 10.02, 18.087], [9.147, 3.828, 6.839], [1.614, 5.299, 5.58], [5.137, 3.071, 12.137], [8.038, 7.598, 5.378], [1.598, 0.23, 5.628], [6.657, 4.666, 8.974], [1.607, 3.85, 6.385], [4.051, 5.562, 8.897], [10.165, 6.702, 6.743], [6.602, 9.758, 5.857], [7.062, 1.029, 10.885], [1.216, 6.734, 6.304], [1.95, 9.649, 13.03], [3.038, 0.371, 16.356], [4.958, 9.835, 9.77], [2.69, 1.112, 6.46], [6.778, 6.186, 13.953], [1.916, 4.395, 12.24], [8.875, 9.396, 11.424], [4.26, 8.892, 10.845], [0.592, 9.103, 13.77], [8.066, 5.465, 8.895], [4.973, 4.14, 10.941], [8.248, 0.378, 11.845], [8.619, 6.443, 6.342], [5.19, 9.317, 8.228], [2.451, 5.576, 8.652], [8.099, 9.102, 6.008], [5.605, 4.066, 20.805], [4.135, 7.567, 22.192], [2.84, 2.32, 22.567], [4.968, 3.812, 18.092], [5.282, 9.316, 22.618], [9.296, 7.953, 16.568], [7.056, 5.763, 18.959], [8.135, 4.068, 20.615], [2.2, 4.56, 16.739], [6.722, 5.816, 21.096], [1.471, 2.32, 21.092], [1.649, 9.336, 18.866], [9.547, 5.84, 18.274], [1.953, 2.477, 18.763], [1.472, 9.318, 21.09], [8.456, 0.404, 14.707], [0.033, 2.316, 22.619], [2.668, 0.546, 18.291], [6.813, 9.569, 18.872], [2.841, 9.321, 22.565], [2.839, 5.823, 22.566], [4.135, 0.567, 22.195], [8.578, 3.954, 18.521], [4.787, 1.026, 18.371], [3.087, 4.271, 18.444], [4.148, 9.15, 18.527], [8.253, 6.691, 14.53], [10.29, 5.009, 15.122], [4.723, 0.512, 15.244], [2.885, 7.568, 20.608], [1.458, 7.583, 17.017], [5.28, 5.816, 22.618], [10.236, 3.552, 17.104], [8.09, 5.82, 22.572], [7.084, 2.23, 18.798], [6.805, 3.109, 15.056], [0.355, 4.069, 20.806], [7.475, 4.072, 16.886], [0.356, 7.569, 20.805], [0.034, 9.318, 22.618], [9.386, 7.568, 22.198], [8.799, 2.592, 14.867], [9.678, 2.29, 19.057], [5.974, 5.537, 17.221], [0.624, 7.65, 14.425], [0.227, 9.307, 17.015], [4.134, 4.066, 22.196], [8.135, 0.568, 20.613], [9.449, 9.258, 18.672], [8.092, 2.32, 22.573], [8.137, 7.567, 20.614], [0.598, 5.65, 16.874], [8.454, 0.429, 16.646], [6.723, 2.319, 21.098], [6.632, 1.139, 14.38], [5.74, 7.356, 13.7], [1.752, 5.822, 18.984], [2.885, 0.569, 20.609], [5.607, 0.569, 20.806], [9.388, 0.567, 22.196], [0.356, 0.568, 20.802], [1.47, 5.82, 21.092], [2.843, 7.587, 18.512], [5.282, 2.317, 22.622], [6.723, 9.318, 21.095], [8.608, 0.651, 18.597], [5.609, 7.567, 20.805], [9.385, 4.068, 22.199], [8.091, 9.321, 22.571], [8.321, 7.497, 18.368], [2.883, 4.069, 20.611], [0.032, 5.819, 22.62], [0.011, 10.067, 14.997], [5.44, 2.241, 16.228], [9.774, 3.578, 15.564], [5.622, 2.359, 17.875], [3.528, 8.585, 12.469], [2.706, 6.959, 12.314], [4.181, 6.228, 17.921], [0.398, 2.3, 17.98], [6.17, 5.249, 15.163], [9.988, 6.314, 13.827], [4.677, 9.59, 13.759], [0.567, 0.759, 17.564], [1.542, 0.358, 11.969], [7.992, 7.878, 15.609], [6.964, 7.303, 16.868], [5.651, 9.872, 16.502], [6.051, 8.789, 14.01]]}, "structure_after_r2SCAN": {"cell_angstrom": [10.5, 10.5, 28.0], "elements": "O O O O O O O O O Si O O Si Si O Si Si Si O O O O O O O Si O O O O O Si O O O O O O O O O O Si Si Si O Si O O O Si O O O Si Si O O Si Si Si O Si O Si Si O O Si O Si Si O Hf O O O O O O O Hf Hf O O O Hf Hf O Hf O O O Hf Hf O Hf O O O Hf O O O O O O Hf O O O O Hf O O Hf O Hf Hf O O O O Hf O Hf O O O O O Hf O Hf Hf O Hf Hf O Hf O Hf O O O O Be Be Ga O O Be O Ga O O Be Be O O Be", "tags": "10010001001010111010110111011000110111100011001000000010111011111011000022212112122111212112221111111212121121222111112212211211122222122122212211111111111111111", "positions_angstrom": [[1.299, 1.741, 12.574], [7.977, 2.748, 7.005], [0.426, 9.484, 7.587], [2.46, 2.642, 10.353], [2.584, 2.646, 5.877], [4.185, 0.449, 6.338], [9.515, 9.741, 5.4], [1.743, 5.836, 10.071], [2.039, 4.202, 7.904], [7.746, 1.691, 8.2], [9.985, 9.194, 12.571], [6.371, 1.012, 7.743], [2.608, 1.177, 9.615], [0.568, 9.525, 5.961], [5.883, 3.9, 13.324], [5.345, 5.24, 9.771], [1.678, 5.952, 11.698], [9.56, 9.828, 8.375], [6.494, 10.258, 10.246], [1.297, 8.131, 5.463], [8.492, 6.17, 10.256], [4.192, 0.793, 9.67], [8.597, 4.931, 5.763], [7.776, 8.295, 11.578], [7.619, 2.118, 9.767], [2.253, 2.877, 11.966], [0.085, 3.268, 6.375], [7.324, 5.872, 12.532], [5.903, 6.622, 10.472], [8.351, 9.051, 7.619], [9.152, 0.88, 8.205], [5.559, 10.349, 6.996], [3.737, 2.579, 12.709], [7.45, 9.521, 14.522], [2.138, 6.81, 7.639], [1.779, 0.132, 10.504], [9.546, 9.438, 9.95], [6.019, 1.862, 11.77], [0.124, 6.332, 12.036], [9.245, 4.48, 8.347], [2.243, 1.184, 8.03], [7.773, 6.522, 7.714], [7.337, 6.794, 11.185], [5.336, 10.583, 17.915], [9.147, 3.828, 6.839], [1.614, 5.299, 5.58], [5.148, 3.166, 12.128], [8.038, 7.598, 5.378], [1.598, 0.23, 5.628], [6.657, 4.666, 8.974], [1.607, 3.85, 6.385], [4.051, 5.562, 8.897], [10.165, 6.702, 6.743], [6.602, 9.758, 5.857], [7.083, 1.097, 10.896], [1.216, 6.734, 6.304], [1.969, 9.629, 13.024], [3.057, 0.914, 16.193], [4.972, 9.872, 9.761], [2.69, 1.112, 6.46], [6.709, 6.568, 13.876], [1.914, 4.424, 12.271], [8.899, 9.445, 11.412], [4.295, 8.916, 10.838], [0.592, 9.161, 13.767], [8.066, 5.465, 8.895], [4.925, 4.155, 10.891], [8.291, 0.443, 11.863], [8.619, 6.443, 6.342], [5.19, 9.317, 8.228], [2.451, 5.576, 8.652], [8.099, 9.102, 6.008], [5.561, 4.639, 20.653], [4.092, 8.139, 22.041], [2.796, 2.892, 22.416], [4.831, 4.352, 17.902], [5.238, 9.889, 22.466], [9.278, 8.393, 16.447], [7.016, 6.3, 18.814], [8.091, 4.64, 20.463], [2.074, 5.321, 16.521], [6.678, 6.389, 20.944], [1.427, 2.892, 20.941], [1.567, 9.915, 18.743], [9.527, 6.377, 18.059], [1.878, 3.066, 18.607], [1.428, 9.891, 20.938], [8.478, 0.771, 14.536], [-0.011, 2.889, 22.467], [2.614, 1.106, 18.114], [6.703, 10.164, 18.731], [2.797, 9.894, 22.413], [2.795, 6.395, 22.414], [4.091, 1.139, 22.043], [8.604, 4.501, 18.356], [4.713, 1.585, 18.242], [2.931, 4.882, 18.216], [4.053, 9.722, 18.367], [8.177, 7.108, 14.43], [10.109, 5.318, 14.911], [4.664, 1.0, 15.019], [2.842, 8.141, 20.456], [1.408, 8.24, 16.854], [5.236, 6.388, 22.466], [10.212, 4.057, 16.982], [8.046, 6.392, 22.42], [6.981, 2.766, 18.634], [6.824, 3.517, 14.982], [0.311, 4.642, 20.654], [7.452, 4.572, 16.764], [0.312, 8.141, 20.653], [-0.01, 9.891, 22.466], [9.342, 8.14, 22.046], [8.817, 2.909, 14.801], [9.589, 2.745, 18.864], [5.897, 6.034, 17.105], [0.537, 7.693, 14.468], [0.106, 9.911, 16.953], [4.09, 4.638, 22.044], [8.092, 1.141, 20.462], [9.332, 9.804, 18.587], [8.048, 2.893, 22.421], [8.093, 8.14, 20.462], [0.449, 6.393, 16.451], [8.642, 0.718, 16.494], [6.679, 2.891, 20.946], [6.677, 1.531, 14.338], [5.684, 7.734, 13.512], [1.708, 6.429, 18.87], [2.841, 1.141, 20.457], [5.563, 1.141, 20.654], [9.344, 1.139, 22.045], [0.313, 1.141, 20.65], [1.427, 6.392, 20.94], [2.763, 8.147, 18.343], [5.238, 2.89, 22.471], [6.679, 9.89, 20.943], [8.404, 1.183, 18.433], [5.565, 8.14, 20.653], [9.341, 4.64, 22.048], [8.047, 9.893, 22.419], [8.274, 8.0, 18.216], [2.839, 4.641, 20.459], [-0.011, 6.391, 22.468], [0.021, 10.272, 14.836], [5.408, 2.718, 16.089], [9.76, 3.936, 15.479], [5.501, 2.9, 17.714], [3.604, 8.62, 12.473], [2.757, 6.985, 12.338], [4.13, 6.798, 17.777], [0.35, 2.822, 17.826], [6.063, 5.655, 15.058], [9.802, 6.534, 13.585], [4.663, 9.946, 13.68], [0.64, 1.336, 17.325], [1.606, 0.365, 11.979], [7.964, 8.314, 15.493], [6.912, 7.794, 16.717], [5.615, 10.422, 16.352], [6.019, 9.177, 13.904]]}, "run_times": ["melt and quench of 2 cells with the learned potential PET-MAD, 64 runs (161 atoms): 1,880 to 5,848 s each on 4 vCPUs (AMD EPYC, Intel Xeon).", "r²SCAN relaxation, 127 runs (161 atoms): 128 to 845 s each on 16 vCPUs (AMD EPYC, Intel Xeon).", "HSE06 single point, 4 runs (161 atoms): 317 to 617 s each on 16 vCPUs (AMD EPYC)."]}